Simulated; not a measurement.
{"formula": "BaAu12", "space_group": "I4/mmm", "property": "Mössbauer parameters", "of": {"nucleus": "197Au"}, "method": {"name": "r²SCAN", "program": "dft", "known_error": "Those of linear gold(I) were 11 to 38% too small, and those of square-planar gold(III) up to 1.9 mm/s off, most of all where the measured one is near zero."}, "notes": ["Spin–orbit coupling is left out, which can move the gradients at and beside Au. In our tests it moved some heavy elements' by next to nothing, and Bi's in Bi₂Se₃ by over half.", "Where the asymmetry is near 1, the signs and Vzz's axis say little."], "values": {"sites": {"Au1": {"isomer_shift_mm_per_s": null, "quadrupole_splitting_mm_per_s": 2.27, "Vzz_1e21_V_per_m2": 19.2, "asymmetry": 0.86, "Vzz_axis": "at 68° to its shortest bond (to Au)"}, "Au2": {"isomer_shift_mm_per_s": null, "quadrupole_splitting_mm_per_s": -1.39, "Vzz_1e21_V_per_m2": -12.0, "asymmetry": 0.77, "Vzz_axis": "at right angles to c"}, "Au3": {"isomer_shift_mm_per_s": null, "quadrupole_splitting_mm_per_s": -2.31, "Vzz_1e21_V_per_m2": -21.8, "asymmetry": 0.05, "Vzz_axis": "at right angles to c"}}}, "structure": {"cell": {"a": 9.492, "c": 5.7}, "sites": [["Ba", "2a", 0, 0, 0], ["Au", "8f", 0.25, 0.25, 0.25], ["Au", "8i", 0.3516, 0, 0], ["Au", "8j", 0.2784, 0.5, 0]], "relaxed_in": "r²SCAN", "starting_structure": "a calculated one from the Alexandria database"}, "ground_state": {"method": "r²SCAN", "program": "dft", "energy_above_hull_meV_per_atom": 15, "magnetic_order": "none"}, "notes_on_the_results": {"notes": ["The parameters are for atoms at rest. Velocities are for the γ ray of 77.3 keV. The splitting has the sign of eQVzz, for the ground level's tabulated quadrupole moment Q of +547 mb (Stone, IAEA, INDC(NDS)-0833, 2021). A site's number counts its element's sites in the structure's order.", "At Au1 the isomer shift comes out as +0.18 mm/s.", "At Au2 the isomer shift comes out as +0.31 mm/s.", "At Au3 the isomer shift comes out as +0.64 mm/s.", "By Löwdin's projections in the DFT code, Au1's d orbitals hold 9.73 electrons, and dxy + dx²−y² − (dxz + dyz)/2 − dz² is −0.01, with z along the axis of Vzz; Au2's d orbitals hold 9.80 electrons, and dxy + dx²−y² − (dxz + dyz)/2 − dz² is +0.01, with z along the axis of Vzz; Au3's d orbitals hold 9.75 electrons, and dxy + dx²−y² − (dxz + dyz)/2 − dz² is +0.04, with z along the axis of Vzz. These counts move charge from anions to cations, so they compare only between sites with like neighbours, and to about 0.03 electron. A positive imbalance makes Vzz more positive, but uneven p orbitals, which aren't counted, often outweigh it.", "The isomer shift is against a source in Pt, from the density at the nucleus by a straight line that is fitted to the measured shifts of 12 sites. It misses those by nearly a fifth of their range, so the shift isn't given as a value."]}, "run_times": {"this_property": ["r²SCAN single point with electric field gradients (13 atoms, 768 k-points): 2.2 min on 4 vCPUs (Intel Xeon).", "r²SCAN single point with electric field gradients on a coarser k-mesh as a check (13 atoms, 360 k-points): 51 s on 4 vCPUs (Intel Xeon).", "r²SCAN single point (13 atoms, 360 k-points): 34 s on 4 vCPUs (AMD EPYC).", "Together these used 15 vCPU-minutes."]}}